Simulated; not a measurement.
{"formula": "Ba6Bi3O2", "space_group": "I4/mmm", "property": "electron–phonon coupling and superconductivity", "method": {"name": "An attempt at harmonic phonons and their coupling to the electrons by linear response in r²SCAN, without spin–orbit coupling", "program": "dft", "known_error": "In our tests, several metals that have been made had an imaginary phonon in PBEsol, and of the 48 that didn't, three had one in r²SCAN."}, "notes": ["The second relaxation and the linear response have no dispersion forces."], "caution": "The crystal's structure or ground state is in some doubt; see the notes after the results.", "structure": {"cell": {"a": 5.301, "c": 28.404}, "sites": [["Ba", "4e", 0, 0, 0.3052], ["Ba", "8g", 0, 0.5, 0.0857], ["Bi", "2a", 0, 0, 0], ["Bi", "4e", 0, 0, 0.1753], ["O", "4e", 0, 0, 0.3944]], "relaxed_in": "r²SCAN+rVV10", "starting_structure": "a calculated one from the Alexandria database"}, "values": {"electron_phonon_coupling_lambda": null, "superconducting_temperature_K": null}, "ground_state": {"method": "r²SCAN+rVV10", "program": "dft", "energy_above_hull_meV_per_atom": 64, "magnetic_order": "none"}, "notes_on_the_results": {"notes": ["No value is given. Its phonons are real at the calculated wavevectors but come out imaginary between them, as they do in a crystal that is nearly unstable, or on a mesh that is too coarse. One such is 2.0i meV, which may be a real instability or the interpolation's fault. There were 2 runs, in which the phonons' mesh, the k-points and the Fermi surface's mesh stood for supercells of the following widths. At 16, 32 and 96 Å, some phonons came out imaginary between the calculated wavevectors. At 24, 47 and 95 Å, the same happened. No larger mesh was tried, by our limits on a calculation's memory and time. For the linear response, the crystal was first relaxed again in r²SCAN, where its volume is 2.1% larger. Spin–orbit coupling is left out, which may matter with Bi.", "The remaining notes are on the crystal's structure and ground state.", "Spin–orbit coupling takes the ground state's density of states at the Fermi level from 0.54 to 0.36 per eV per atom. So large a change may come from a sharp peak, and is then unreliable."]}, "run_times": {"this_property": ["r²SCAN single point (11 atoms, 25 k-points): 7 s on 4 vCPUs (AMD EPYC).", "r²SCAN relaxation, 2 runs (11 atoms, 5 steps): 9 s (100 k-points) and 12 s (243 k-points) on 16 vCPUs.", "r²SCAN DFPT electron–phonon coupling with its ground state, Boltzmann resistivity and Eliashberg equations, completed despite an imaginary phonon, 2 runs (11 atoms): 36 min (72 k-points, 9-point q-mesh, 1,944-point fine k- and q-mesh) and 89 min (200 k-points, 25-point q-mesh, 1,600-point fine k- and q-mesh) on 60 vCPUs (Intel Xeon).", "Together these used 125 vCPU-hours."]}}